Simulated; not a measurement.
{"formula": "HfTiN2", "space_group": "R-3m", "property": "relaxed structure and formation energy", "method": {"name": "r²SCAN", "program": "dft", "known_error": "On compounds other than oxides and halides in our tests, it missed measured formation enthalpies by 0.06 eV per atom and volumes by 1.6% on average. Its competing phases and elements may have used any of our builds. Put on one zero, their energies agreed within 0.13 meV per atom in nine of ten, but about one magnetic run in fifty ended in another state."}, "notes": ["A learned potential took the relaxation's first steps, and DFT finished it. No distortion of lower symmetry was looked for, except any that an order of spins or orbitals brings, so the crystal may be unstable against one.", "The values with spin–orbit coupling rest on a further run, with no atom moved. All the others leave it out.", "The hull is built from a list of measured and predicted phases of these elements, in the same method. Most of those were relaxed by a learned potential and then loosely by DFT, which in a few left the potential's cell as it was.", "In our tests the cohesive energies of 22 transition metals missed by 0.4 eV per atom on average, and a compound carries its elements' errors in proportion.", "The states at the Fermi level are averaged over about 0.1 eV.", "The formation energy is relative to hcp Hf, ω-Ti (lower in r²SCAN than its usual form) and N₂ molecules.", "The relaxed crystal is itself among the listed phases, one from the Materials Project."], "values": {"formation_energy_eV_per_atom": -1.89, "energy_above_hull_meV_per_atom": 41, "cohesive_energy_eV_per_atom": 7.05, "band_gap_eV": 0.0, "states_at_fermi_level_per_eV_per_atom": 0.39, "unenhanced_sommerfeld_coefficient_mJ_per_K2_per_mol_of_atoms": 0.92, "density_g_per_cm3": 9.95, "volume_Å3_per_atom": 10.61, "magnetic_order": "none", "formation_energy_with_spin_orbit_eV_per_atom": -1.888, "band_gap_with_spin_orbit_eV": 0.0, "states_at_fermi_level_with_spin_orbit_per_eV_per_atom": 0.39, "dimensions_of_bonding": 3, "is_polar": false, "nearest_neighbours_Å": {"Ti–N": 2.18, "Hf–N": 2.22}, "neighbours": {"Hf": "6 N at 2.22 Å, 6 Ti at 3.10 Å and 6 Hf at 3.12 Å [HfN₆ octahedron]", "Ti": "6 N at 2.18 Å, 6 Hf at 3.10 Å and 6 Ti at 3.12 Å [TiN₆ octahedron]", "N": "3 Ti at 2.18 Å and 3 Hf at 2.22 Å"}, "lowest_mixture_of_other_formulas": [{"formula": "HfN", "space_group": "P6_3/mmc", "share_of_atoms": 0.5, "formation_energy_eV_per_atom": -1.918, "structure_is_from": "OQMD"}, {"formula": "TiN", "space_group": "Fm-3m", "share_of_atoms": 0.5, "formation_energy_eV_per_atom": -1.943, "structure_is_from": "the Materials Project"}], "energy_above_that_mixture_meV_per_atom": 41}, "structure": {"cell": {"a": 3.119, "c": 15.106}, "sites": [["Hf", "3a", 0, 0, 0], ["Ti", "3b", 0, 0, 0.5], ["N", "6c", 0, 0, 0.2474]], "relaxed_in": "r²SCAN", "before_relaxation": {"source": "a calculated one from the Materials Project", "space_group": "R-3m", "cell": {"a": 3.118, "c": 15.092}, "sites": [["Hf", "3a", 0, 0, 0], ["Ti", "3b", 0, 0, 0.5], ["N", "6c", 0, 0, 0.2481]]}}, "notes_on_the_results": {"notes": ["Through its 6 N, Hf shares edges with 6 Hf and 6 Ti, and corners with 6 Ti. Through its 6 N, Ti shares edges with 6 Hf and 6 Ti, and corners with 6 Hf.", "The HfN in the mixture lies 39 meV per atom below a measured form, which is in space group Fm-3m (COD 1539063).", "Another structure of this formula, one from Alexandria in space group I4_1/amd, lies 1 meV per atom below the crystal, which counts as a tie, and has nearly the same volume.", "No lower state came from starting with parallel or opposed spins. The first, coarse run had moments, which died in the relaxation."]}, "run_times": {"relaxation_and_ground_state": ["r²SCAN single point, 8 runs: from 5 s (4 atoms, 864 k-points, spin-polarised, light settings) to 37 s (8 atoms, 432 k-points, spin-polarised, light settings) on 4 vCPUs, summing to 1.7 min.", "r²SCAN relaxation, 3 runs (4 atoms): from 11 s (864 k-points, spin-polarised, 6 steps) to 49 s (5,324 k-points, 5 steps) on 4 vCPUs, summing to 96 s.", "r²SCAN single point with band energies (4 atoms, 1,323 k-points, bands at 522 k-points): 23 s on 4 vCPUs (Intel Xeon).", "r²SCAN single point with density of states (4 atoms, 4,000 k-points): 12 s on 4 vCPUs (Intel Xeon 6975P-C).", "r²SCAN+SOC single point with density of states (4 atoms, 4,000 k-points): 56 s on 4 vCPUs (Intel Xeon Platinum 8488C).", "Together these used 19 vCPU-minutes."]}}